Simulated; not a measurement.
{"formula": "PdAg4Au3", "space_group": "C2/m", "property": "plasma frequency and Fermi velocity", "method": {"name": "r²SCAN", "program": "The DFT code and BoltzTraP2 26.3.1", "known_error": "In our tests on 28 metals, its plasma frequencies missed the measured ones by 13% in the median and were mostly too high, most of all in the magnets Fe and FeSn, at 1.7 and 2.6 times the measured."}, "notes": ["BoltzTraP2 interpolated the bands from 3066 irreducible k-points. The sums over the Fermi surface are at 300 K, without spin–orbit coupling. The plasma frequency is Drude's, unscreened. All electrons are taken to have one mean free path λ, which isn't calculated. Correlations that make electrons heavier are left out."], "values": {"plasma_frequency_eV": 7.28, "rms_fermi_velocity_1e5_m_per_s": 11.0, "resistivity_times_mean_free_path_1e-16_ohm_m2": 10.7, "lowest_plasma_frequency_eV": 7.04, "highest_plasma_frequency_eV": 7.55, "resistivity_times_mean_free_path_along_best_axis_1e-16_ohm_m2": 10.1, "resistivity_times_mean_free_path_along_worst_axis_1e-16_ohm_m2": 11.8}, "structure": {"cell": {"a": 19.553, "b": 2.918, "c": 4.934, "beta": 104.46}, "sites": [["Pd", "2a", 0, 0, 0], ["Ag", "4i", 0.1237, 0, 0.4625], ["Ag", "4i", 0.3774, 0, 0.035], ["Au", "2d", 0, 0.5, 0.5], ["Au", "4i", 0.2499, 0, 0.2493]], "relaxed_in": "r²SCAN", "starting_structure": "a calculated one from the Alexandria database"}, "ground_state": {"method": "r²SCAN", "program": "dft", "energy_above_hull_meV_per_atom": 24, "magnetic_order": "none"}, "notes_on_the_results": {"notes": ["The plasma frequency is 7.55 eV at 19° from c, 7.22 along b and 7.04 at 19° from the normal to the bc plane, with a root mean square of 7.28. On their own k-mesh, these sums have 0.28 states per eV and atom at the Fermi level.", "The resistivity times λ is 10.1 × 10⁻¹⁶ Ω m² along b, 10.3 at 13° from c and 11.8 at 13° from the normal to the bc plane, with a harmonic mean of 10.7."]}, "run_times": {"this_property": ["r²SCAN single point with band energies, 11 runs (8 atoms, 405 k-points): from 11 s (bands at 153 k-points) to 27 s (bands at 414 k-points) on 16 vCPUs (AMD EPYC), summing to 3.5 min.", "BoltzTraP2, band interpolation and Boltzmann transport, 4 runs (8 atoms): from 14 s (7 bands, 153 irreducible k-points) to 72 s (8 bands, 3,066 irreducible k-points) on 4 vCPUs (AMD EPYC), summing to 2.2 min.", "Together these used 65 vCPU-minutes."]}}